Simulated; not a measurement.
{"formula": "CrTaMoO6", "space_group": "C2/c", "property": "effective masses", "method": {"name": "r²SCAN+U without spin–orbit coupling or phonons, as the bare bands' conductivity masses, averaged over each edge's carriers at 300 K", "program": "The DFT code and BoltzTraP2 26.3.1", "known_error": "We have no test on magnets, whose masses depend strongly on the functional and the U."}, "notes": ["A carrier's mass is the harmonic mean over directions.", "The distance to the next band is the least at one k-point, among the states within 0.1 eV of the edge.", "A density-of-states mass is that of one band with both spins which would hold as many carriers.", "Spin–orbit coupling on its heavy atoms can change the masses markedly.", "The moments are held in their order, which a real crystal may have lost at 300 K. Another order, even of nearly the same energy, can halve or double a heavy mass.", "These masses can depend strongly on the U, and with the same U two codes differed by a quarter in one of our tests. Real carriers in such a crystal may hop as small polarons, which are left out.", "Coordinates of k are in the reciprocal axes of the conventional cell.", "The remaining notes are on the crystal's structure and ground state.", "The gap in r²SCAN+U may be too narrow, but a U on Mo or W can also open a gap in a crystal that is really a metal.", "r²SCAN+U can choose the wrong magnetic order, or give one to a crystal that really has none.", "With a U, an order of the d orbitals can distort a crystal far more than it really does."], "caution": "The crystal's structure or ground state is in some doubt; see the notes after the results.", "values": {"electron_mass_mₑ": 2.9, "electron_masses_by_direction_mₑ": {"at 20° from the normal to the ab plane": 1.3, "at 20° from a": 5.6, "along b": 10}, "electron_density_of_states_mass_mₑ": 3.7, "effective_density_of_conduction_states_at_300_K_per_cm3": 1.8e+20, "conduction_bottom_at": "zone-boundary point k = (0, 1, 0)", "distance_to_the_next_conduction_band_of_its_spin_eV": 0.21, "distance_to_the_conduction_bottom_of_the_other_spin_eV": 0.82, "hole_mass_mₑ": 2.3, "hole_masses_by_direction_mₑ": {"at 12° from c": 1.4, "along b": 2.0, "at 12° from the normal to the bc plane": 9.0}, "hole_density_of_states_mass_mₑ": 3.0, "effective_density_of_valence_states_at_300_K_per_cm3": 1.3e+20, "valence_top_at": "zone-boundary point k = (0, 1, 0)", "distance_to_the_next_valence_band_of_its_spin_eV": 0.04, "distance_to_the_valence_top_of_the_other_spin_eV": 1.65}, "structure": {"cell": {"a": 5.058, "b": 8.674, "c": 8.996, "beta": 90.98}, "sites": [["Cr", "4e", 0, 0.3325, 0.25], ["Ta", "4e", 0, 0.6632, 0.25], ["Mo", "4a", 0, 0, 0], ["O", "8f", 0.1604, 0.4977, 0.6311], ["O", "8f", 0.1624, 0.1654, 0.632], ["O", "8f", 0.1651, 0.1682, 0.1299]], "relaxed_in": "r²SCAN+U (U = 1 eV on Cr and 2.7 eV on Mo)", "starting_structure": "a calculated one from the Alexandria database"}, "ground_state": {"method": "r²SCAN+U", "program": "dft", "energy_above_hull_meV_per_atom": 68, "magnetic_order": "ferromagnetic"}, "notes_on_the_results": {"notes": ["The remaining notes are on the crystal's structure and ground state.", "The crystal's relaxation began in space group P-31c with 18 atoms in the primitive cell, and didn't keep that symmetry.", "The gap depends on the magnetic order: on the k-points of the final runs in r²SCAN+U, an order with opposed spins at +2.0 meV per Cr or Mo atom has a gap about 0.4 eV wider than the given order's."]}, "run_times": {"this_property": ["r²SCAN+U single point with band energies, 5 runs (18 atoms, 180 k-points, spin-polarised): from 21 s (bands at 78 k-points) to 59 s (bands at 320 k-points) on 16 vCPUs (AMD EPYC), summing to 3.7 min.", "BoltzTraP2, band interpolation and Boltzmann transport (18 atoms, 5 bands, 597 irreducible k-points): 11 s on 4 vCPUs (Intel Xeon).", "Together these used 60 vCPU-minutes."]}}